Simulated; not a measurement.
{"formula": "BaF3", "space_group": "R-3m", "property": "electric field gradients and quadrupole couplings", "method": {"name": "r²SCAN", "program": "dft", "known_error": "In our tests on 74 crystals, none a known magnet or with a U, 83 quadrupole couplings lay typically 10% from the measured ones, but small ones can be far off, and in four salts with nearly degenerate d orbitals Fe's Mössbauer splittings were mostly 1.6 to 3 times too large."}, "notes": ["The gradients are for atoms at rest. Vzz is the tensor's principal value of largest size. A coupling is the size of eQVzz/h, for the isotope's tabulated quadrupole moment Q (Stone, IAEA, INDC(NDS)-0833, 2021). A site's number counts its element's sites in the structure's order.", "The gradients are those of the magnetic state, whose order, uneven filling of the orbitals or slight distortion can give a site a gradient or an asymmetry that the structure's symmetry forbids. Where it makes a site's atoms differ, the largest is given. An NQR line leaves out the hyperfine field of that order, which would split it.", "The remaining notes are on the crystal's structure and ground state.", "Where the moments lie on non-metals, the gap in r²SCAN can be far narrower than a hybrid functional's.", "r²SCAN can choose the wrong magnetic order, or give one to a crystal that really has none."], "caution": "The crystal's structure or ground state is in some doubt; see the notes after the results.", "values": {"sites": {"Ba": {"Vzz_1e21_V_per_m2": 6.74, "asymmetry": 0.01, "Vzz_axis": "along c (towards a neighbouring F)", "isotope": "137Ba", "quadrupole_coupling_size_MHz": 38.4, "highest_NQR_line_MHz": 19.2}, "F1": {"Vzz_1e21_V_per_m2": 30.9, "asymmetry": 0.0}, "F2": {"Vzz_1e21_V_per_m2": 10.2, "asymmetry": 0.0}}}, "structure": {"cell": {"a": 4.618, "c": 9.786}, "sites": [["Ba", "3a", 0, 0, 0], ["F", "3b", 0, 0, 0.5], ["F", "6c", 0, 0, 0.2732]], "relaxed_in": "r²SCAN", "starting_structure": "a calculated one from the Materials Project"}, "ground_state": {"method": "r²SCAN", "program": "dft", "energy_above_hull_meV_per_atom": 13, "magnetic_order": "antiferromagnetic", "kind_of_order_is_decided_in_this_method": false}, "notes_on_the_results": {"notes": ["The remaining notes are on the crystal's structure and ground state.", "The crystal's relaxation began in space group I4/mmm with 4 atoms in the primitive cell, and didn't keep that symmetry.", "The magnetic order is undecided, since the lowest states are too close to rank with confidence.", "The gap depends on the order: in r²SCAN and on the same k-points, another state, with a net moment of 1.0 μB per formula unit, has a gap that is 0.25 eV narrower."]}, "run_times": {"this_property": ["r²SCAN single point with electric field gradients (8 atoms, 2,048 k-points, spin-polarised): 31 s on 16 vCPUs (AMD EPYC)."]}}